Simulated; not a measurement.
{"formula": "Li8Nb2O9", "space_group": "P-1", "property": "relaxed structure and formation energy", "method": {"name": "r²SCAN", "program": "dft", "known_error": "On oxides and halides in our tests, it missed measured formation enthalpies by 0.07 eV per atom and volumes by 1% on average. Its competing phases and elements may have used any of our builds. Put on one zero, their energies agreed within 0.13 meV per atom in nine of ten, but about one magnetic run in fifty ended in another state."}, "notes": ["A learned potential took the relaxation's first steps, and DFT finished it. No distortion of lower symmetry was looked for, except any that an order of spins or orbitals brings, so the crystal may be unstable against one.", "The hull is built from a list of measured and predicted phases of these elements, in the same method. Most of those were relaxed by a learned potential and then loosely by DFT, which in a few left the potential's cell as it was.", "In our tests the cohesive energies of 22 transition metals missed by 0.4 eV per atom on average, and a compound carries its elements' errors in proportion.", "A label such as Li1 counts that element's sites, in the structure's order.", "The formation energy is relative to bcc Li, bcc Nb and O₂ molecules.", "Our list of phases has no other structure of this formula, so none was compared.", "In a wide-gap oxide of Ti, V, Nb, Ta, Mo or W, the gap in r²SCAN is typically 0 to 15% below the measured edge of absorption, by our tests."], "structure": {"cell": {"a": 5.845, "b": 8.763, "c": 15.144, "alpha": 87.15, "beta": 79.16, "gamma": 70.65}, "sites": [["Li", "2i", 0.0216, 0.1257, 0.0429], ["Li", "2i", 0.0672, 0.6216, 0.462], ["Li", "2i", 0.0913, 0.8776, 0.7368], ["Li", "2i", 0.0957, 0.4083, 0.1429], ["Li", "2i", 0.1705, 0.6239, 0.2383], ["Li", "2i", 0.1751, 0.8702, 0.5372], ["Li", "2i", 0.2056, 0.3732, 0.9605], ["Li", "2i", 0.2445, 0.909, 0.3459], ["Li", "2i", 0.2856, 0.6274, 0.0498], ["Li", "2i", 0.2897, 0.3758, 0.7625], ["Li", "2i", 0.3297, 0.1289, 0.4456], ["Li", "2i", 0.3684, 0.8394, 0.1599], ["Li", "2i", 0.416, 0.3789, 0.5235], ["Li", "2i", 0.4395, 0.8771, 0.9781], ["Li", "2i", 0.4496, 0.1246, 0.261], ["Li", "2i", 0.4741, 0.6589, 0.6483], ["Nb", "2i", 0.0065, 0.3735, 0.3498], ["Nb", "2i", 0.1413, 0.1245, 0.8565], ["Nb", "2i", 0.2426, 0.1274, 0.6385], ["Nb", "2i", 0.3924, 0.6237, 0.8553], ["O", "2i", 0.0229, 0.3555, 0.8567], ["O", "2i", 0.0367, 0.1369, 0.5546], ["O", "2i", 0.0422, 0.8739, 0.2523], ["O", "2i", 0.1005, 0.6342, 0.9404], ["O", "2i", 0.1034, 0.3764, 0.6574], ["O", "2i", 0.1302, 0.1431, 0.3436], ["O", "2i", 0.1462, 0.8877, 0.0629], ["O", "2i", 0.193, 0.6235, 0.7494], ["O", "2i", 0.2053, 0.3842, 0.4365], ["O", "2i", 0.2638, 0.8731, 0.8429], ["O", "2i", 0.2775, 0.6142, 0.5593], ["O", "2i", 0.3094, 0.3725, 0.2471], ["O", "2i", 0.3401, 0.113, 0.9437], ["O", "2i", 0.359, 0.8961, 0.643], ["O", "2i", 0.4217, 0.364, 0.0563], ["O", "2i", 0.4238, 0.1251, 0.7506], ["O", "2i", 0.4747, 0.8575, 0.441], ["O", "2i", 0.4882, 0.6059, 0.1558]], "relaxed_in": "r²SCAN", "before_relaxation": {"source": "a calculated one from the Materials Project", "space_group": "P-1", "cell": {"a": 5.861, "b": 8.792, "c": 15.176, "alpha": 87.1, "beta": 79.13, "gamma": 70.66}, "sites": [["Li", "2i", 0.0223, 0.1264, 0.0428], ["Li", "2i", 0.068, 0.6217, 0.4621], ["Li", "2i", 0.0918, 0.8781, 0.737], ["Li", "2i", 0.095, 0.408, 0.1426], ["Li", "2i", 0.1707, 0.6234, 0.2378], ["Li", "2i", 0.1762, 0.8696, 0.537], ["Li", "2i", 0.2049, 0.3743, 0.9608], ["Li", "2i", 0.2449, 0.9083, 0.3466], ["Li", "2i", 0.2851, 0.6273, 0.0501], ["Li", "2i", 0.2909, 0.3758, 0.7627], ["Li", "2i", 0.3276, 0.1279, 0.4451], ["Li", "2i", 0.366, 0.8402, 0.1599], ["Li", "2i", 0.4171, 0.3785, 0.5232], ["Li", "2i", 0.4402, 0.8774, 0.9778], ["Li", "2i", 0.447, 0.1244, 0.261], ["Li", "2i", 0.4753, 0.6592, 0.648], ["Nb", "2i", 0.0056, 0.3732, 0.3501], ["Nb", "2i", 0.1422, 0.1249, 0.8568], ["Nb", "2i", 0.2432, 0.1269, 0.6383], ["Nb", "2i", 0.393, 0.6233, 0.8558], ["O", "2i", 0.0226, 0.358, 0.8563], ["O", "2i", 0.0358, 0.1367, 0.5535], ["O", "2i", 0.0442, 0.874, 0.2522], ["O", "2i", 0.098, 0.6339, 0.9416], ["O", "2i", 0.1042, 0.3762, 0.6576], ["O", "2i", 0.1303, 0.1408, 0.3438], ["O", "2i", 0.1482, 0.8871, 0.0619], ["O", "2i", 0.1946, 0.6235, 0.7495], ["O", "2i", 0.206, 0.3839, 0.4376], ["O", "2i", 0.2645, 0.8733, 0.8431], ["O", "2i", 0.2805, 0.6145, 0.5581], ["O", "2i", 0.3082, 0.3723, 0.247], ["O", "2i", 0.3406, 0.1137, 0.9452], ["O", "2i", 0.361, 0.8938, 0.6436], ["O", "2i", 0.4192, 0.3649, 0.0551], ["O", "2i", 0.4276, 0.1252, 0.7505], ["O", "2i", 0.4712, 0.8585, 0.442], ["O", "2i", 0.4864, 0.6081, 0.1556]]}}, "values": {"formation_energy_eV_per_atom": -2.539, "energy_above_hull_meV_per_atom": 0, "cohesive_energy_eV_per_atom": 5.23, "band_gap_eV": 3.88, "gap_is_direct": false, "least_direct_gap_eV": 3.89, "density_g_per_cm3": 3.56, "volume_Å3_per_atom": 9.46, "magnetic_order": "none", "dimensions_of_bonding": 3, "is_polar": false, "nearest_neighbours_Å": {"Nb–O": 1.89, "Li–O": 1.92}, "neighbours": {"Li1, Li2, Li4, Li8, Li12 and Li16": "5 O at 1.93 to 2.22 Å [LiO₅ square pyramid]", "Li3, Li5, Li10 and Li15": "5 O at 1.95 to 2.11 Å [LiO₅ square pyramid]", "Li6, Li7 and Li11": "6 O at 2.00 to 2.32 Å [LiO₆ octahedron, uneven bonds, angles 78 to 99°]", "Li9": "6 O at 2.04 to 2.18 Å [LiO₆ octahedron, angles 82 to 96°]", "Li13 and Li14": "5 O (4 at 1.92 to 2.05 and 1 at 2.46 to 2.47 Å) [LiO₅ square pyramid]", "Nb1, Nb2, Nb3 and Nb4": "6 O at 1.89 to 2.16 Å [NbO₆ octahedron, uneven bonds, angles 79 to 100°]", "O1, O2, O4, O6, O7, O9, O11, O13, O14, O15 and O18": "1 Nb at 1.89 to 1.93 Å and 5 Li at 1.92 to 2.32 Å", "O3 and O16": "4 Li at 2.06 to 2.14 Å and 2 Nb at 2.08 to 2.16 Å", "O5": "4 Li at 2.03 to 2.47 Å and 2 Nb at 2.07 Å", "O8 and O12": "2 Nb at 2.06 to 2.15 Å and 4 Li at 2.06 to 2.20 Å", "O10": "4 Li (3 at 2.04 to 2.16 and 1 at 2.46 Å) and 2 Nb at 2.07 and 2.09 Å", "O17": "1 Nb at 1.89 Å and 5 Li at 2.03 to 2.26 Å"}, "shortest_distances_of_other_pairs_Å": {"Li–Li": 2.57, "Li–Nb": 2.78, "Nb–Nb": 3.24}, "lowest_mixture_of_other_formulas": [{"formula": "Li5NbO5", "space_group": "C2/m", "share_of_atoms": 0.579, "formation_energy_eV_per_atom": -2.453, "structure_is_from": "the Materials Project"}, {"formula": "Li3NbO4", "space_group": "I-43m", "share_of_atoms": 0.421, "formation_energy_eV_per_atom": -2.628, "structure_is_from": "the Materials Project"}], "energy_above_that_mixture_meV_per_atom": -13}, "notes_on_the_results": {"notes": ["Through its 5 to 6 O, each Li shares edges with 4 to 10 Li and 2 to 4 Nb, and corners with 4 to 9 Li (Li–O–Li 98 to 180°) and 0 to 3 Nb. Through their 6 O, Nb1 and Nb4 each share edges with 12 Li, and corners with 3 Li and 3 Nb (Nb–O–Nb 169 to 179°). Through their 6 O, Nb2 and Nb3 each share edges with 11 Li and 1 Nb, and corners with 5 Li and 1 Nb (Nb–O–Nb 169°).", "The relaxed crystal is itself among the listed phases, one from the Materials Project, and the Materials Project or the COD lists a sample in its space group.", "No moments survive from a start with parallel spins.", "The band gap is indirect, from the zone-boundary point k = (0, 0.5, −0.5) to Γ. The least direct gap lies at the zone-boundary point k = (0, 0.5, −0.5). Here k is in the reciprocal axes of the conventional cell."]}, "run_times": {"relaxation_and_ground_state": ["The learned potential PET-MAD, first guess at the structure, which DFT may not use (76 atoms): 21 s on 4 vCPUs (AMD EPYC).", "r²SCAN single point, 2 runs (76 atoms): 25 s (16 k-points, spin-polarised) and 43 s (72 k-points) on 16 vCPUs (AMD EPYC).", "r²SCAN relaxation (76 atoms, 16 k-points, 7 steps): 36 s on 16 vCPUs (AMD EPYC).", "r²SCAN single point with band energies, 3 runs (76 atoms, 16 k-points): from 20 s (bands at 15 k-points) to 47 s (bands at 54 k-points) on 16 vCPUs (AMD EPYC), summing to 1.8 min.", "Together these used 57 vCPU-minutes."]}}